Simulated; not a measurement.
{"formula": "Cs2(OH)Br", "space_group": "P2_1/m", "property": "orbital make-up of the electronic states", "method": {"name": "r²SCAN+rVV10, with Löwdin's projections of the states", "program": "our DFT code", "known_error": "In our tests on 61 crystals, our DFT code and VASP agreed within 0.05 eV on a centre and 1 point on a share nine times in ten, but another choice of orbitals often changes a share by 10 to 60% of itself, and typically moves a centre by 0.1 eV, or by 0.3 for an early metal's d and 0.7 for a metal's p."}, "notes": ["Our DFT code projects the states on free atoms' orbitals, made orthogonal by Löwdin's method, and our own script averages over energy, so counts and shares are approximate.", "A shell's centre is the mean energy of the middle 80% of its filled states, over all its element's atoms, and its marks are the means around their 10% and 90% points. Its count includes its share of the bonds, so a formally empty shell has one too.", "What a shell has below the lowest energy that is counted, as in the 2s bands of N, O and F, is left out, so its count can be short.", "Energies are from the valence-band top, and states are counted down to −12 eV, or −17 for Cs 5p. A shell may have gaps between its marks, so its centre is a mean and needn't be a level. Weight in a distant band can pull a mark far out, and the centre too.", "The shares of the highest filled and the lowest empty state are means over any states that are degenerate with them. Those within 0.3 eV can differ, since a flatter band nearby can outweigh that state.", "The empty d shell of Cs isn't projected on, so the other atoms' shares take in part of that weight.", "These states are calculated without spin–orbit coupling, which would split Br 4p and Cs 5p.", "The remaining notes are on the crystal's structure and ground state.", "The gap in r²SCAN+rVV10 is typically 20 to 30% too narrow, by our tests."], "caution": "Some of these results are doubtful; see the notes after them.", "structure": {"cell": {"a": 7.143, "b": 4.65, "c": 9.43, "beta": 108.87}, "sites": [["Cs", "2e", 0.2057, 0.25, 0.3834], ["Cs", "2e", 0.2224, 0.25, 0.962], ["O", "2e", 0.806, 0.25, 0.8304], ["H", "2e", 0.6632, 0.25, 0.7912], ["Br", "2e", 0.6713, 0.25, 0.3024]], "relaxed_in": "r²SCAN+rVV10", "starting_structure": "a calculated one, made by putting other elements into a structure from the Materials Project or the Crystallography Open Database and relaxing it with the learned potential PET-OMat"}, "values": {"filled_shells": {"Cs 5p": {"electrons_per_atom": 5.9, "centre_eV": -6.99, "lower_mark_eV": -7.4, "upper_mark_eV": -6.5}, "O 2p": {"electrons_per_atom": 5.2, "centre_eV": -1.04, "lower_mark_eV": -4.2, "upper_mark_eV": -0.1}, "H 1s": {"electrons_per_atom": 0.3, "centre_eV": -3.77, "lower_mark_eV": -5.0, "upper_mark_eV": -3.6}, "Br 4p": {"electrons_per_atom": 5.8, "centre_eV": -1.26, "lower_mark_eV": -1.5, "upper_mark_eV": -1.1}}, "shares_within_0.3_eV_of_the_valence_band_top_percent": {"O 2p": 90, "Br 4p": 3, "the rest": 7}, "shares_within_0.3_eV_of_the_conduction_band_bottom_percent": {"H 1s": 2, "O 2p": 1, "Br 4p": 1, "the rest": 96}, "shares_of_the_highest_filled_state_percent": {"O 2p": 88, "Br 4p": 5, "the rest": 7}, "shares_of_the_lowest_empty_state_percent": {"H 1s": 2, "O 2p": 1, "the rest": 98}}, "ground_state": {"method": "r²SCAN+rVV10", "program": "our DFT code", "energy_above_hull_meV_per_atom": 22, "magnetic_order": "none"}, "notes_on_the_results": {"notes": ["The highest energy at which Cs 5p holds most of the states is −6.58 eV, and the next band begins 2.60 eV above that.", "The rest of the states lies in shells that aren't named, such as most elements' outer s, or in no orbital, as between the atoms. At the conduction-band bottom it is so large that the named shells are a poor description. Most metals' empty p shells aren't projected on, so their neighbours' counts and shares take in part of that weight."]}, "run_times": {"this_property": ["Our DFT code, r²SCAN+rVV10 single point with density of states (10 atoms, 72 k-points, 672-point k-mesh for the density of states): 26 s on 16 vCPUs (Intel Xeon)."]}}